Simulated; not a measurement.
{"series": "Responses to fields and strains: ZnO with n Be on cation sites, in a cell of 48 formula units, as a film at +1% strain", "what_changes": "the number n", "about": "These values are gathered from the members' own records, and the series may have further members that aren't given here. A pair of members is compared in the methods that have both. The methods disagree on it if two put it in opposite orders, each by more than any stated margin, and it's otherwise too close to tell if one is within that margin. Signs are counted likewise. A percentage is null where the mean size is within the margin. Agreement between methods doesn't show that they're right.", "quantities": [{"quantity": "the wurtzite phase's static permittivity along c", "methods_and_checks": ["DFT, for one domain at 0 K, from structures that the learned potential PET-MAD proposed. Each functional has its own relaxations. Against measurements, the static permittivity of stress-free cells in r²SCAN+rVV10 had errors of +12 to +18% (2 values) in ZnO and its alloys."], "members": [{"member": "n = 0 (Zn48O48)", "r²SCAN+rVV10": 9.77, "r²SCAN": 9.89, "PBEsol": 11.1, "LDA": 10.34}, {"member": "n = 4 (Zn44Be4O48)", "r²SCAN+rVV10": 9.69, "r²SCAN": 9.82, "PBEsol": 10.76, "LDA": 10.05}, {"member": "n = 12 (Zn36Be12O48)", "r²SCAN+rVV10": 9.84, "r²SCAN": 10.04, "PBEsol": 10.58, "LDA": 9.87}], "agreement": {"margin": 0.05, "all methods": {"on_each_member's_sign": {"agree": 3, "disagree": 0}, "on_each_pair's_order": {"agree": 1, "disagree": 2}}, "r²SCAN against r²SCAN+rVV10": {"on_each_member's_sign": {"agree": 3, "disagree": 0}, "on_each_pair's_order": {"agree": 3, "disagree": 0}, "mean_difference": 0.15, "mean_absolute_difference_as_percent_of_the_mean_size": 1.5, "mean_absolute_difference_in_changes_between_members_as_percent_of_their_mean_size": 53.3}, "PBEsol against r²SCAN+rVV10": {"on_each_member's_sign": {"agree": 3, "disagree": 0}, "on_each_pair's_order": {"agree": 1, "disagree": 2}, "mean_difference": 1.05, "mean_absolute_difference_as_percent_of_the_mean_size": 10.7, "mean_absolute_difference_in_changes_between_members_as_percent_of_their_mean_size": 393.3}, "LDA against r²SCAN+rVV10": {"on_each_member's_sign": {"agree": 3, "disagree": 0}, "on_each_pair's_order": {"agree": 1, "disagree": 2}, "mean_difference": 0.32, "mean_absolute_difference_as_percent_of_the_mean_size": 3.3, "mean_absolute_difference_in_changes_between_members_as_percent_of_their_mean_size": 360.0}}}, {"quantity": "the wurtzite phase's e33, in C/m²", "methods_and_checks": ["DFT, for one domain at 0 K, from structures that the learned potential PET-MAD proposed. Each functional has its own relaxations. Against measurements, the constants e of stress-free cells in r²SCAN+rVV10 had errors of +9 to +43% (3 values) in ZnO and its alloys."], "members": [{"member": "n = 0 (Zn48O48)", "r²SCAN+rVV10": 1.47, "r²SCAN": 1.4, "PBEsol": 1.37, "LDA": 1.44}, {"member": "n = 4 (Zn44Be4O48)", "r²SCAN+rVV10": 1.43, "r²SCAN": 1.36, "PBEsol": 1.34, "LDA": 1.41}, {"member": "n = 12 (Zn36Be12O48)", "r²SCAN+rVV10": 1.33, "r²SCAN": 1.25, "PBEsol": 1.25, "LDA": 1.33}], "agreement": {"margin": 0.015, "all methods": {"on_each_member's_sign": {"agree": 3, "disagree": 0}, "on_each_pair's_order": {"agree": 3, "disagree": 0}}, "r²SCAN against r²SCAN+rVV10": {"on_each_member's_sign": {"agree": 3, "disagree": 0}, "on_each_pair's_order": {"agree": 3, "disagree": 0}, "mean_difference": -0.0733, "mean_absolute_difference_as_percent_of_the_mean_size": 5.2, "mean_absolute_difference_in_changes_between_members_as_percent_of_their_mean_size": 7.1}, "PBEsol against r²SCAN+rVV10": {"on_each_member's_sign": {"agree": 3, "disagree": 0}, "on_each_pair's_order": {"agree": 3, "disagree": 0}, "mean_difference": -0.09, "mean_absolute_difference_as_percent_of_the_mean_size": 6.4, "mean_absolute_difference_in_changes_between_members_as_percent_of_their_mean_size": 14.3}, "LDA against r²SCAN+rVV10": {"on_each_member's_sign": {"agree": 3, "disagree": 0}, "on_each_pair's_order": {"agree": 3, "disagree": 0}, "mean_difference": -0.0167, "mean_absolute_difference_as_percent_of_the_mean_size": 1.2, "mean_absolute_difference_in_changes_between_members_as_percent_of_their_mean_size": 21.4}}}, {"quantity": "the wurtzite phase's d33 with its plane clamped, in pm/V", "methods_and_checks": ["DFT, for one domain at 0 K, from structures that the learned potential PET-MAD proposed. Each functional has its own relaxations. Against measurements, the constants d of stress-free cells in r²SCAN+rVV10 had errors of +71 to +122% (2 values) in ZnO and its alloys."], "members": [{"member": "n = 0 (Zn48O48)", "r²SCAN+rVV10": 7.26, "r²SCAN": 6.98, "PBEsol": 6.96, "LDA": 6.64}, {"member": "n = 4 (Zn44Be4O48)", "r²SCAN+rVV10": 6.66, "r²SCAN": 6.4, "PBEsol": 6.4, "LDA": 6.13}, {"member": "n = 12 (Zn36Be12O48)", "r²SCAN+rVV10": 5.65, "r²SCAN": 5.34, "PBEsol": 5.44, "LDA": 5.28}], "agreement": {"margin": 0.05, "all methods": {"on_each_member's_sign": {"agree": 3, "disagree": 0}, "on_each_pair's_order": {"agree": 3, "disagree": 0}}, "r²SCAN against r²SCAN+rVV10": {"on_each_member's_sign": {"agree": 3, "disagree": 0}, "on_each_pair's_order": {"agree": 3, "disagree": 0}, "mean_difference": -0.283, "mean_absolute_difference_as_percent_of_the_mean_size": 4.3, "mean_absolute_difference_in_changes_between_members_as_percent_of_their_mean_size": 3.1}, "PBEsol against r²SCAN+rVV10": {"on_each_member's_sign": {"agree": 3, "disagree": 0}, "on_each_pair's_order": {"agree": 3, "disagree": 0}, "mean_difference": -0.257, "mean_absolute_difference_as_percent_of_the_mean_size": 3.9, "mean_absolute_difference_in_changes_between_members_as_percent_of_their_mean_size": 5.6}, "LDA against r²SCAN+rVV10": {"on_each_member's_sign": {"agree": 3, "disagree": 0}, "on_each_pair's_order": {"agree": 3, "disagree": 0}, "mean_difference": -0.507, "mean_absolute_difference_as_percent_of_the_mean_size": 7.8, "mean_absolute_difference_in_changes_between_members_as_percent_of_their_mean_size": 15.5}}}, {"quantity": "the wurtzite phase's thickness coupling kt², in %", "methods_and_checks": ["DFT, for one domain at 0 K, from structures that the learned potential PET-MAD proposed. Each functional has its own relaxations. This quantity wasn't checked against measurements in ZnO."], "members": [{"member": "n = 0 (Zn48O48)", "r²SCAN+rVV10": 11.0, "r²SCAN": 10.1, "PBEsol": 8.9, "LDA": 9.5}, {"member": "n = 4 (Zn44Be4O48)", "r²SCAN+rVV10": 10.0, "r²SCAN": 9.1, "PBEsol": 8.3, "LDA": 8.8}, {"member": "n = 12 (Zn36Be12O48)", "r²SCAN+rVV10": 8.0, "r²SCAN": 7.0, "PBEsol": 6.7, "LDA": 7.4}], "agreement": {"margin": 0.15, "all methods": {"on_each_member's_sign": {"agree": 3, "disagree": 0}, "on_each_pair's_order": {"agree": 3, "disagree": 0}}, "r²SCAN against r²SCAN+rVV10": {"on_each_member's_sign": {"agree": 3, "disagree": 0}, "on_each_pair's_order": {"agree": 3, "disagree": 0}, "mean_difference": -0.933, "mean_absolute_difference_as_percent_of_the_mean_size": 9.7, "mean_absolute_difference_in_changes_between_members_as_percent_of_their_mean_size": 3.3}, "PBEsol against r²SCAN+rVV10": {"on_each_member's_sign": {"agree": 3, "disagree": 0}, "on_each_pair's_order": {"agree": 3, "disagree": 0}, "mean_difference": -1.7, "mean_absolute_difference_as_percent_of_the_mean_size": 17.6, "mean_absolute_difference_in_changes_between_members_as_percent_of_their_mean_size": 26.7}, "LDA against r²SCAN+rVV10": {"on_each_member's_sign": {"agree": 3, "disagree": 0}, "on_each_pair's_order": {"agree": 3, "disagree": 0}, "mean_difference": -1.1, "mean_absolute_difference_as_percent_of_the_mean_size": 11.4, "mean_absolute_difference_in_changes_between_members_as_percent_of_their_mean_size": 30.0}}}, {"quantity": "the wurtzite phase's C33, in GPa", "methods_and_checks": ["DFT, for one domain at 0 K, from structures that the learned potential PET-MAD proposed. Each functional has its own relaxations. Against measurements, the stiffness of stress-free cells in r²SCAN+rVV10 had errors of −19 to +14% (5 values) in ZnO and its alloys."], "members": [{"member": "n = 0 (Zn48O48)", "r²SCAN+rVV10": 202.0, "r²SCAN": 201.0, "PBEsol": 198.0, "LDA": 218.0}, {"member": "n = 4 (Zn44Be4O48)", "r²SCAN+rVV10": 215.0, "r²SCAN": 213.0, "PBEsol": 209.0, "LDA": 230.0}, {"member": "n = 12 (Zn36Be12O48)", "r²SCAN+rVV10": 236.0, "r²SCAN": 234.0, "PBEsol": 229.0, "LDA": 251.0}], "agreement": {"margin": 1.5, "all methods": {"on_each_member's_sign": {"agree": 3, "disagree": 0}, "on_each_pair's_order": {"agree": 3, "disagree": 0}}, "r²SCAN against r²SCAN+rVV10": {"on_each_member's_sign": {"agree": 3, "disagree": 0}, "on_each_pair's_order": {"agree": 3, "disagree": 0}, "mean_difference": -1.67, "mean_absolute_difference_as_percent_of_the_mean_size": 0.8, "mean_absolute_difference_in_changes_between_members_as_percent_of_their_mean_size": 2.9}, "PBEsol against r²SCAN+rVV10": {"on_each_member's_sign": {"agree": 3, "disagree": 0}, "on_each_pair's_order": {"agree": 3, "disagree": 0}, "mean_difference": -5.67, "mean_absolute_difference_as_percent_of_the_mean_size": 2.6, "mean_absolute_difference_in_changes_between_members_as_percent_of_their_mean_size": 8.8}, "LDA against r²SCAN+rVV10": {"on_each_member's_sign": {"agree": 3, "disagree": 0}, "on_each_pair's_order": {"agree": 3, "disagree": 0}, "mean_difference": 15.3, "mean_absolute_difference_as_percent_of_the_mean_size": 7.0, "mean_absolute_difference_in_changes_between_members_as_percent_of_their_mean_size": 2.9}}}]}